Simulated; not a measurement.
{"formula": "InSe", "space_group": "R3m", "property": "point defect", "of": {"defect": "Br on Se's site", "site": ["Se", "3a", 0, 0, 0.2832]}, "method": {"name": "r²SCAN+rVV10 supercell at one k-point, searched from several starting structures in PBEsol, corrected for its size, and set against HSE06's band edges, with the energies of the states that are stable or nearly so from a larger supercell of 128 atoms", "program": "VASP 6.6.1, with our DFT code for the band edges and the permittivity, and pydefect 0.10.1 for the correction", "known_error": "Twenty donors' levels were 0.15 eV from measured ones on average, but the seven deeper than 0.1 eV were 0.4 off and the worst 1.4; formation energies were 0.5 eV off for Schottky and Frenkel pairs, nearly all in halides, and a like calculation of neutral oxygen vacancies was 0.8 eV off; those tests had no larger supercell."}, "notes": ["Br₂ is taken as no richer than at 1000 K and 1 bar, and all else is at 0 K.", "A DX centre isn't ruled out, since the search has missed that deep state of charge −1 in other such donors. Only the nearest neighbours are listed, so longer bonds may be left out. An element's sites are numbered in the order in which the structure lists them."], "caution": "The crystal's structure or ground state is in some doubt; see the notes after the results.", "structure": {"cell": {"a": 4.019, "c": 25.252}, "sites": [["In", "3a", 0, 0, 0], ["In", "3a", 0, 0, 0.1103], ["Se", "3a", 0, 0, 0.2832], ["Se", "3a", 0, 0, 0.4938]], "relaxed_in": "r²SCAN+rVV10", "starting_structure": "a calculated one from the Materials Project"}, "values": {"host_band_gap_eV": 1.15, "stable_charges": [1, 0], "transition_levels": [{"charges": "+1/0", "above_valence_band_eV": 1.13, "below_conduction_band_eV": 0.02, "kind": "shallow donor"}], "formation_energy_with_fermi_level_at_valence_band_top_eV": {"+1": 0.03, "0": 1.16, "-1": 2.5}, "formation_energy_with_fermi_level_in_mid_gap_eV": 0.6, "growth_for_these_energies": {"favours_the_defect": "most", "chemical_potentials_from_elements_at_0_K_eV": {"Br": -1.48, "Se": -1.31}, "in_equilibrium_with": ["solid InBr from the Materials Project"]}}, "ground_state": {"method": "r²SCAN+rVV10", "program": "our DFT code", "energy_above_hull_meV_per_atom": 0, "magnetic_order": "none"}, "notes_on_the_results": {"notes": ["Charges from +1 to −1 were calculated, in a supercell of 48 atoms whose images lie 11.9 Å apart. There, at one mean-value k-point, away from Γ, VASP relaxed 16 defect structures with PBEsol, and then, with r²SCAN+rVV10, the best at each charge that the defect held. A relaxation stops, often at its first step in the second functional, once it is predicted to gain under 4 meV more in the first or 8 meV in the second, and that gain is counted. One that runs out of steps may have up to 50 meV left. The size correction (after Kumagai and Oba) uses a static permittivity of 7.6 to 10.7 by axis. Each of two sites of Se had its own search through the charges. The numbers here are for the site Se1, on which the defect costs least in r²SCAN+rVV10, to within 0.05 eV, at a charge of +1.", "Aligned by the mean electrostatic potential, HSE06's valence-band top lies 0.18 eV below r²SCAN+rVV10's, and its conduction-band bottom 0.18 eV above r²SCAN+rVV10's, whose gap is 0.79 eV with the supercell's settings. Unless it is said below, a deep level stays put while those edges move, so its depth changes by that edge's shift.", "With r²SCAN+rVV10, VASP also relaxed the states that are stable or nearly so in a larger supercell, of 128 atoms whose images lie 16.1 Å apart, and corrected them likewise. That changed their energies by +0.05 eV at +1, +0.02 eV at 0 and +0.03 eV at −1. The results include those changes, while the structures and any other state's energy are the first cell's. Counting from the valence-band top, the first cell alone gave (+1/0) shallow, about 0.019 eV from the conduction-band bottom by a hydrogen-like model.", "The level (+1/0) is shallow: no deeper state of its electron was found by a search that began in PBEsol, and a hydrogen-like model with a calculated band mass of 0.13 free-electron masses binds it by roughly 0.019 eV. No negative state was found to be stable in the gap (though the crossing (+1/−1) lies only 0.09 eV inside the conduction band).", "At a charge of +1, it has 3 In at 2.81 Å, where Se had 3 In at 2.64 Å.", "At a charge of −1 it or the atoms near it can rearrange, but the best such structure that was found misses being stable by 0.20 eV where it comes nearest: it has 3 In at 2.64 to 3.16 Å, where Se had 3 In at 2.64 Å, and lies 0.8 Å off the site.", "The levels on the other site are only for information, and are from r²SCAN+rVV10's energies in the first supercell, counted from HSE06's valence-band top. On Se2 it costs as much in mid-gap, and has (+1/0) shallow, about 0.019 eV from the conduction-band bottom by a hydrogen-like model.", "The remaining notes are on the crystal's structure and ground state.", "At its size, the gap in r²SCAN+rVV10 is typically 20 to 40% too narrow, by our tests, and can be under half the real one."]}, "run_times": {"this_property": ["Our DFT code, r²SCAN single point, 2 runs (4 atoms): 4 s (100 k-points) and 9 s (392 k-points) on 4 vCPUs (AMD EPYC).", "Our DFT code, r²SCAN single point with band energies, 3 runs (4 atoms): from 7 s (196 k-points, bands at 4 k-points) to 11 s (242 k-points, bands at 150 k-points) on 4 vCPUs (AMD EPYC), summing to 26 s.", "Our DFT code, HSE06 single point (4 atoms, 196 k-points): 27 s on 16 vCPUs (AMD EPYC).", "Our DFT code, r²SCAN DFPT Γ-point phonons, permittivity and Born charges with their ground state (4 atoms, 242 k-points, further k-points of its own for the field's response): 24 s on 16 vCPUs (AMD EPYC).", "pydefect, finite-size charge corrections, 16 runs: 2 to 3 s each on 4 vCPUs, summing to 41 s.", "Its runs, timed or not, include those on the perfect crystal, and any on an element, but not those behind its hull of competing phases."]}}